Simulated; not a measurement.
{"formula": "NbCo4Ir", "space_group": "F-43m", "property": "band gap", "method": {"name": "HSE06, without phonons or spin–orbit coupling", "program": "dft", "known_error": "In our tests HSE06 closed several narrow gaps, of up to 0.3 eV, and an optical one of 0.75 eV. A zero can also be false where the real crystal has a lower symmetry."}, "notes": ["The remaining notes are on the crystal's structure and ground state.", "r²SCAN puts the magnetic metals Cr, Fe and Co too low in energy beside many of their compounds, so one that has been made can seem unstable, most of all where that element is among its competing phases.", "r²SCAN can give a metal moments that are too large, or that the real one lacks, and can choose the wrong order."], "values": {"band_gap_eV": 0.0}, "structure": {"cell": {"a": 6.674}, "sites": [["Nb", "4a", 0, 0, 0], ["Co", "16e", 0.6246, 0.6246, 0.6246], ["Ir", "4c", 0.25, 0.25, 0.25]], "relaxed_in": "r²SCAN", "starting_structure": "a calculated one from the Alexandria database"}, "ground_state": {"method": "r²SCAN", "program": "dft", "energy_above_hull_meV_per_atom": 16, "band_gap_eV": 0.0, "band_gap_with_spin_orbit_eV": 0.0, "magnetic_order": "ferromagnetic"}, "notes_on_the_results": {"notes": ["Neither spin has a gap at the Fermi level in HSE06."]}, "run_times": {"this_property": ["HSE06 single point with band energies (6 atoms, 6×6×6 k-mesh, bands at 7 k-points, spin-polarised): 41 s on 16 vCPUs (AMD EPYC).", "HSE06 single point (6 atoms, 6×6×6 k-mesh, spin-polarised): 38 s on 16 vCPUs (AMD EPYC).", "Together these used 21 vCPU-minutes."]}}